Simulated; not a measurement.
{"formula": "FrAm(SeO4)2", "space_group": "P-1", "property": "Bader charges", "method": {"name": "r²SCAN, with Bader's analysis of the density", "program": "our DFT code", "known_error": "In our tests on over 100 crystals, our DFT code's and VASP's mean charges of an element differed by 0.01 e in the median, and by about 0.3 e at most, in perchlorates, where our DFT code's match a calculation with all the electrons."}, "notes": ["Sites are numbered by element in the order of the structure's list, and are given only where an element's atoms differ by 0.05 e or more.", "A Bader charge is not an oxidation state: in a salt it's usually smaller, and in an alloy it also counts how the atoms share the space.", "Our own script averages the atoms' charges, and gives any maximum of the density on a bond between two like atoms of a non-metal or metalloid to those atoms.", "The values leave out spin–orbit coupling.", "The remaining notes are on the crystal's structure and ground state.", "Nearly all the compounds of Am and Fr from which the hull is built are copies of like elements' compounds, so a missing competing phase is likelier than usual.", "A partly filled 5f shell has several states in r²SCAN, and a calculation can end in one that is up to 0.1 eV per atom above the lowest, with another gap and another ranking of the magnetic orders. An order of the 5f electrons can distort a crystal far more here than it really does: in our tests it strained a cubic one by 3.5%. In our tests against measurement, r²SCAN bound trivalent americium too weakly, by about 0.8 eV for each Am atom, and tetravalent by 0.4. So it can make americium divalent where it really isn't.", "The ground state's moments on americium are the spins alone, without the orbital moments that spin–orbit coupling brings. In trivalent americium, the usual kind, the orbital moment cancels the spin, so americium may really have no moment.", "r²SCAN puts the filled 5f levels of americium too high and the empty ones too low, so the real gap may be much wider than r²SCAN's, as it was by 1.5 to 2 eV in our tests of three dioxides.", "The ground state's two gaps alone don't show whether spin–orbit coupling has inverted the bands.", "With spin–orbit coupling a gap in r²SCAN is usually too narrow, unless the bands are inverted, so it needn't be nearer the real one than the gap without.", "r²SCAN can choose the wrong magnetic order, or give one to a crystal that really has none."], "caution": "The crystal's structure or ground state is in some doubt; see the notes after the results.", "values": {"mean_charges_e": {"Fr": 0.94, "Am": 2.27, "Se": 2.99, "O": -1.15}, "charges_of_unlike_sites_e": {"O1": -1.17, "O2": -1.17, "O3": -1.1, "O4": -1.16}, "mean_basin_volumes_Å3": {"Fr": 42.4, "Am": 18.6, "Se": 8.6, "O": 18.8}}, "structure": {"cell": {"a": 5.425, "b": 5.494, "c": 9.282, "alpha": 90.13, "beta": 90.35, "gamma": 118.06}, "sites": [["Fr", "1a", 0, 0, 0], ["Am", "1b", 0, 0, 0.5], ["Se", "2i", 0.3449, 0.6618, 0.2814], ["O", "2i", 0.0991, 0.3659, 0.3445], ["O", "2i", 0.2986, 0.9158, 0.3494], ["O", "2i", 0.3343, 0.6625, 0.1072], ["O", "2i", 0.3477, 0.2959, 0.6612]], "relaxed_in": "r²SCAN", "starting_structure": "a guess, made by putting other elements into another crystal's structure, with its cell estimated from like compounds, by learned potentials and a fit to DFT's volumes"}, "ground_state": {"method": "r²SCAN", "program": "our DFT code", "energy_above_hull_meV_per_atom": 0, "magnetic_order": "ferromagnetic", "kind_of_order_is_decided_in_this_method": false}, "notes_on_the_results": {"notes": ["The basins leave out 6% of the cell, where the density is under 0.001 electrons per bohr³.", "The remaining notes are on the crystal's structure and ground state.", "The crystal's relaxation began in space group P-3 with 12 atoms in the primitive cell, and didn't keep that symmetry.", "The magnetic order is undecided, since the lowest states are too close to rank with confidence."]}, "run_times": {"this_property": ["Our DFT code, r²SCAN single point with Bader charges (12 atoms, 168 k-points, spin-polarised): 80 s on 16 vCPUs (Intel Xeon)."]}}